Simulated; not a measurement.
{"formula": "CdCr2Se4", "space_group": "Fd-3m", "property": "relaxed structure and ground state", "method": {"name": "LAK", "program": "VASP 6.6.1", "in_general": "The crystal is relaxed with density functional theory in VASP, a plane-wave PAW code, using LAK, a meta-GGA functional, with spin. DFT starts from a learned potential's guess (PET-MAD or PET-OMat) where that lies near the starting structure, and from the starting structure too where the guess goes far. A few collinear magnetic orders are tried wherever a moment survives, and the relaxation keeps the starting symmetry unless such an order lowers it. All this is at 0 K, for perfectly ordered crystals, without zero-point energy, spin–orbit coupling, a Hubbard U or long-range dispersion forces. VASP gives the energies, forces and stresses, and our own optimiser moves the atoms and the cell, with the stress corrected for the finite cutoff."}, "structure": {"origin_choice": 2, "cell": {"a": 10.977}, "sites": [["Cd", "8a", 0.125, 0.125, 0.125], ["Cr", "16d", 0.5, 0.5, 0.5], ["Se", "32e", 0.2648, 0.2648, 0.2648]], "relaxed_in": "LAK", "starting_structure": "a measured one from the Crystallography Open Database", "before_relaxation": {"space_group": "Fd-3m", "origin_choice": 2, "cell": {"a": 10.74}, "sites": [["Cd", "8a", 0.125, 0.125, 0.125], ["Cr", "16d", 0.5, 0.5, 0.5], ["Se", "32e", 0.2644, 0.2644, 0.2644]]}}, "values": {"volume_Å3_per_atom": 23.62, "density_g_per_cm3": 5.35, "formation_energy_eV_per_atom": -0.84, "band_gap_eV": 1.07, "least_direct_gap_eV": 1.41, "magnetic_order": "ferromagnetic", "net_spin_moment_μB_per_formula_unit": 6.0, "largest_atomic_spin_moment_μB": 3.0}, "measured": ["Measured at an unlisted temperature: a = 10.740 Å (Raccah et al., Journal of Applied Physics, 1966; COD 9012053). The relaxed volume is 6.8% larger. In the measured cell, the relaxed fractional coordinates put every atom within 0.01 Å of its measured place."], "notes_on_the_results": {"notes": ["Relaxed CdCr₂Se₄: space group Fd-3m, 14 atoms in the primitive cell, 23.62 Å³ per atom, 5.35 g/cm³", "Neighbours: Cd has 4 Se at 2.66 Å [CdSe₄ tetrahedron]. Cr has 6 Se at 2.59 Å [CrSe₆ octahedron, angles 83 to 97°]. Se has 3 Cr at 2.59 Å and 1 Cd at 2.66 Å. The shortest Cr–Cr distance is 3.88 Å.", "Formation energy: −0.840 eV per atom, from hcp Cd (space group P6_3/mmc), antiferromagnetic bcc Cr (space group Im-3m) and trigonal Se (space group P3_121).", "Magnetism: ferromagnetic, with a net moment of 6.00 μB per formula unit (μ₀M = 0.423 T). The moments within atomic spheres, whose radii are about 0.4 of each atom's shortest bond and so grow with it, are Cr 3.00, Se −0.11 μB.", "This is the lowest state found from six collinear starts. On the structure relaxed from parallel spins, rougher runs with fewer k-points give the states these energies in meV per Cr, by the share of Cr–Cr pairs that are opposed: parallel, 0; 1/4 at 3.88 Å and half at 6.72 Å, +16.3; 1/3 at 3.88 Å and 2/3 at 6.72 Å, +16.7; 2/3 at 3.88 Å and 1/3 at 6.72 Å, +39. With the full k-points, and relaxed only where that promised a gain, the best other state lies 12.9 meV per Cr higher. The list leaves out further states, from +46 up.", "Band gap (LAK): 1.07 eV, indirect, from Γ to a point near k = (0.89, 0, 0). Both edges belong to the majority spin. The least direct gap within one spin is 1.41 eV, at Γ. Here k is in the reciprocal axes of the conventional cell."]}, "run_times": {"this_calculation": ["VASP, LAK single point, 9 runs: from 2.5 min (14 atoms, 16 k-points, spin-polarised, light settings) to 12 min (28 atoms, 16 k-points, spin-polarised, light settings) on 4 vCPUs, summing to 54 min.", "VASP, LAK single point (28 atoms, 32 k-points, spin-polarised): 21 min on 16 vCPUs (AMD EPYC).", "The learned potential PET-OMat, finite-difference Hessian to precondition DFT's relaxation (14 atoms): 9 s on 4 vCPUs (AMD EPYC).", "VASP, LAK relaxation (14 atoms, 16 k-points, spin-polarised, 4 steps): 4.4 min on 16 vCPUs (AMD EPYC).", "VASP, LAK single point with band energies (14 atoms, 4×4×4 k-mesh, bands at 37 k-points, spin-polarised): 11 min on 16 vCPUs (AMD EPYC).", "Together these used 13 vCPU-hours."]}}